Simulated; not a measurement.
{"formula": "Zr4CuP", "space_group": "P4/mcc", "property": "surface energy and work function", "of": {"face": "(1 0 0)", "termination": "half a plane of Cu, with Zr at 1.04 Å beneath it as cut"}, "method": {"name": "r²SCAN on a slab", "program": "dft", "known_error": "In our r²SCAN tests, work functions were 0.2 eV too low on average and up to 0.7 (37 faces of 16 crystals), and five elements' mean surface energies within 21% of measurement; compounds' are untested."}, "notes": ["The surface stress is rough: in our test on one face of a metal, it went from 0.8 to 1.9 N/m with the mesh and the thickness.", "The cut leaves half of one plane on each side, and a face that ends in a whole plane can have very different values.", "The cut breaks 28.7 Zr–Zr (2.88 to 3.51 Å) and 23.0 Zr–Cu (2.82 Å) bonds per nm², for the two new faces together.", "The slab is bare and stoichiometric. A learned potential (PET-OMat) chose its cut and starting positions, from which r²SCAN relaxed it. A reconstruction may have been missed, and no other thickness was tried."], "structure": {"cell": {"a": 6.499, "c": 5.355}, "sites": [["Zr", "8m", 0.1599, 0.3465, 0], ["Cu", "2a", 0, 0, 0.25], ["P", "2c", 0.5, 0.5, 0.25]], "relaxed_in": "r²SCAN", "starting_structure": "a calculated one from the Materials Project", "slab": {"atoms": 48, "thickness_A": 13.0, "surface_cell": {"a": 5.36, "b": 13.0, "gamma": 90.0}}}, "values": {"surface_energy_J_per_m2": 1.97, "work_function_eV": 3.66, "tensile_surface_stress_averaged_over_directions_N_per_m": 1.9, "outer_atoms_move_out_from_slab_middle_A": {"Cu": -0.07}}, "ground_state": {"method": "r²SCAN", "program": "dft", "energy_above_hull_meV_per_atom": 65, "magnetic_order": "none"}, "notes_on_the_results": {"notes": ["Another cut of this face gives 1.97 J/m², as the mean of its two sides."]}, "run_times": {"this_property": ["The learned potential PET-OMat, first guess at the structure, which DFT may not use (12 atoms): 7 s on 4 vCPUs (Intel Xeon).", "The learned potential PET-OMat, screening and relaxations of candidate slabs, 4 runs (at most 112 atoms): from 37 s (1 face) to 3.1 min (13 faces) on 16 vCPUs, summing to 5.5 min.", "r²SCAN relaxation in a fixed cell, 5 runs (cell with vacuum): from 29 s (24 atoms, 36 k-points, 5 steps) to 92 s (36 atoms, 30 k-points, 6 steps) on 16 vCPUs (AMD EPYC), summing to 4.7 min.", "r²SCAN single point, 6 runs: from 22 s (24 atoms, 99 k-points, cell with vacuum) to 86 s (48 atoms, 36 k-points, cell with vacuum) on 16 vCPUs (AMD EPYC), summing to 5.0 min.", "r²SCAN single point, 4 runs: from 25 s (12 atoms, 1,053 k-points) to 89 s (24 atoms, 468 k-points) on 4 vCPUs, summing to 3.4 min.", "Together these used 4.3 vCPU-hours.", "These runs were for 5 cuts of its faces together."]}}